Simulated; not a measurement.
{"formula": "Y2NiAu", "space_group": "P2_1/m", "property": "Mössbauer parameters", "of": {"nucleus": "197Au"}, "method": {"name": "r²SCAN", "program": "dft", "known_error": "Those of linear gold(I) were 11 to 38% too small, and those of square-planar gold(III) up to 1.9 mm/s off, most of all where the measured one is near zero."}, "notes": ["Spin–orbit coupling is left out, which can move the gradients at and beside Au. In our tests it moved some heavy elements' by next to nothing, and Bi's in Bi₂Se₃ by over half.", "The line was fitted to shifts from −1.47 to +2.45 mm/s, so one outside that range may be further off."], "values": {"sites": {"Au": {"isomer_shift_mm_per_s": null, "quadrupole_splitting_mm_per_s": -2.25, "Vzz_1e21_V_per_m2": -19.9, "asymmetry": 0.63, "Vzz_axis": "along b"}}}, "structure": {"cell": {"a": 5.583, "b": 4.435, "c": 7.609, "beta": 110.68}, "sites": [["Y", "2e", 0.2121, 0.25, 0.4332], ["Y", "2e", 0.2286, 0.25, 0.9261], ["Ni", "2e", 0.6565, 0.25, 0.2903], ["Au", "2e", 0.659, 0.25, 0.7868]], "relaxed_in": "r²SCAN", "starting_structure": "a calculated one from the Alexandria database"}, "ground_state": {"method": "r²SCAN", "program": "dft", "energy_above_hull_meV_per_atom": 22, "magnetic_order": "none"}, "notes_on_the_results": {"notes": ["The parameters are for atoms at rest. Velocities are for the γ ray of 77.3 keV. The splitting has the sign of eQVzz, for the ground level's tabulated quadrupole moment Q of +547 mb (Stone, IAEA, INDC(NDS)-0833, 2021).", "At Au the isomer shift comes out as +7.18 mm/s.", "By Löwdin's projections in the DFT code, Au's d orbitals hold 9.56 electrons, and dxy + dx²−y² − (dxz + dyz)/2 − dz² is 0.00, with z along the axis of Vzz. These counts move charge from anions to cations, so they compare only between sites with like neighbours, and to about 0.03 electron. A positive imbalance makes Vzz more positive, but uneven p orbitals, which aren't counted, often outweigh it.", "The isomer shift is against a source in Pt, from the density at the nucleus by a straight line that is fitted to the measured shifts of 12 sites. It misses those by nearly a fifth of their range, so the shift isn't given as a value."]}, "run_times": {"this_property": ["r²SCAN single point with electric field gradients (8 atoms, 2,288 k-points): 53 s on 16 vCPUs (Intel Xeon).", "r²SCAN single point with electric field gradients on a coarser k-mesh as a check (8 atoms, 1,080 k-points): 59 s on 4 vCPUs (Intel Xeon).", "r²SCAN single point (8 atoms, 528 k-points): 19 s on 16 vCPUs (AMD EPYC).", "Together these used 23 vCPU-minutes."]}}